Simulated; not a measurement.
{"subject": "InGaZnO₄ with Zr on 6.25% of the Zn sites (7.7×10²⁰ cm⁻³)", "series": ["Dopants on 6.25% of the Zn sites of InGaZnO₄ (7.7×10²⁰ cm⁻³)", "Zr on Zn in InGaZnO₄"], "host": {"name": "InGaZnO₄", "space_group": "R3m", "conventional_vectors_ang": {"a": [-1.655, 2.867, 0.0], "b": [3.311, 0.0, 0.0], "c": [0.0, 0.0, -25.765]}, "about": "Its lattice was relaxed beforehand in our DFT code, with r²SCAN. It's a crystal with its Ga and Zn in separate layers. Real IGZO has those mixed, and in transistors is mostly amorphous.", "conduction_edge_at": "Γ", "valence_edge_at": "0.33 of the way from Γ to Z"}, "cell": {"about": "One neutral dopant in a periodic cell with the undoped lattice, so the dopants form an ordered array, all of them substitutional, with no pairs, clusters or compensating defects. It doesn't show whether so much can be dissolved, or how much of it would be active in a real sample. In particular, one neutral dopant can't form a negative DX centre by taking another's electron.", "formula": "Zn15In16Ga16O64Zr", "nearest_dopants_apart_ang": 11.5, "vectors_ang": [[-6.621, 3.823, 8.588], [6.621, 3.823, 8.588], [0.0, 7.646, -8.588]]}, "structure": {"method": "r²SCAN in VASP 6.6.1 (our patched build), on a k-mesh of 3×3×3, through Γ, with our own optimiser. PBEsol first relaxed 6 starts with no symmetry in a cell of 63 atoms: the dopant on its site, with its neighbours moved out or in, with a bond broken in either of two ways, and shaken. r²SCAN then relaxed the lowest few there, each with the symmetry that it nearly had, and the best once more with no symmetry and a bond stretched. That search was repeated in a cell of 28 atoms, where free electrons cost more, and its best form, if new, was tried too. The lowest, and up to five others that might be lower at this concentration, were then relaxed in this cell. A form with less symmetry is taken only if it's lower by about 0.03 eV. In r²SCAN, a dopant whose valence differs from the replaced atom's began with a moment, and unless one is given lost it, or was lower without it. A hybrid's own relaxation, which wasn't run, might trap a carrier that this leaves free.", "known_error": "The search can miss a lower form for a dopant with two or more spare electrons. ", "site": "Zn site, beside 4 O", "point_group": "3m", "keeps_the_site's_symmetry": true, "dopant's_move_ang": 0.02, "bonds_ang": ["O 1.990", "O 1.990", "O 1.990", "O 1.991"], "the_replaced_atom's_bonds_ang": ["O 1.969", "O 1.993", "O 1.993", "O 1.993"], "atoms_near_the_dopant_ang": ["Zr 0.000 0.000 0.000", "O 1.673 -0.966 0.479", "O -1.673 -0.966 0.479", "O 0.000 1.931 0.479", "O 0.000 0.000 -1.991", "O 0.000 0.000 2.339", "Ga 1.682 -0.971 2.609", "Ga -1.682 -0.971 2.609", "Ga 0.000 1.942 2.609", "Zn 1.716 2.937 -0.045", "Zn -1.685 -2.954 -0.045", "Zn -1.716 2.937 -0.045", "Zn -3.401 0.018 -0.045", "Zn 1.685 -2.954 -0.045", "Zn 3.401 0.018 -0.045", "In 1.691 -0.976 -3.138", "In -1.691 -0.976 -3.138", "In 0.000 1.953 -3.138", "O 1.636 2.846 -1.998", "O -1.647 -2.840 -1.998", "O -1.636 2.846 -1.998", "O -3.282 -0.006 -1.998", "O 1.646 -2.840 -1.998", "O 3.282 -0.006 -1.998", "O 0.000 -3.820 0.528", "O 3.308 1.910 0.528", "O -3.308 1.910 0.528", "O -1.661 -2.844 2.452", "O 1.633 2.860 2.452", "O -3.294 -0.016 2.452", "O -1.633 2.860 2.452", "O 1.661 -2.844 2.452", "O 3.293 -0.016 2.452"]}, "lattice_strain": {"method": "r²SCAN in VASP 6.6.1 (our patched build): the doped cell's stress, less the undoped cell's and corrected for the plane waves' cutoff and the forces left on its atoms, over the host's stiffness. This is the strain that would free the cell, to first order, averaged over the dopant's orientations. It includes the free carriers' own effect. The bands below are at the undoped lattice, and the gap's further change is the undoped host's under this strain, in r²SCAN.", "known_error": "Against measured lattices, for 17 dopants in Si, Ge, diamond, GaAs, GaSb and two oxides, the median error in the strain over the dopants' density was 0.25 Å³, or 9%, with every sign right, which passed our check. In those oxides, Nb's in SrTiO₃ was 1% too large, and Sn's in In₂O₃ 37% too small. It has no layered host.", "mean_linear_strain_percent": 0.407, "by_axis_percent": {"across c": 0.292, "along c": 0.638}, "linear_strain_over_the_dopants'_density_ang3": 5.31, "gap's_further_change_eV": -0.053}, "bands": {"method": "Each method is a self-consistent run in VASP 6.6.1 (our patched build) on the structure above, with a Gaussian smearing of 0.08 eV and no spin–orbit coupling. Our own script unfolds its orbitals by projecting them on the host's Bloch states. A doped cell's band edge is where most of the weight of the host's edge state has gone, so the dopant's own states may lie in the gap beyond it. Where the dopant splits degenerate states, an edge or valley is the mean of those that fold onto one k-point of the cell. Changes are from the same cell with no dopant, and an edge's own shift is against the mean potential at the cores of the host's atoms beyond the dopant's neighbours. A share on an atom is that of the weight within all the atoms' spheres. Carriers count as free where over half of their orbital (or 35%, if that gives a whole number of them) lies on the host's few states nearest the edge, or nearly all on its nearest dozen, and the edge itself holds some. Two filled orbitals that share one such state evenly count as one. The plane waves reach 430 eV, with the PAW files Ga_d_GW, In_d_GW, O_GW, Zn_GW and Zr_sv. The undoped host's Fermi surface for that many carriers comes from fine k-meshes of its primitive cell, in the same method, at 0 K, and gives the rigid bands' values. The unfolded band's shift and slope at one pair of k-points then give the values with the dopant, and those with the same carriers in a uniform background in its place. Those points lie away from the array's Bragg planes, on HSE06's surface for the nearest of 0.5, 1, 2 or 3 carriers in the cell. An ordered array also slows an orbital just by mixing in the host's states that it folds nearby, as a random alloy wouldn't. So the slope is divided by that which the same mixture of up to 14 of the nearest would have in the rigid bands. The Fermi level and the edges keep the array's repulsion between those states, except among nearly level ones, whose mean is taken. The optical mass is ne²/ε₀ωp², with ωp unscreened, so a measured plasma edge lies lower by about √ε∞. It has no enhancement by phonons. None of these functionals has the carriers' dynamical screening, which narrows a real doped crystal's gap, and only the hybrid has part of their exchange. The absorption edge is the lowest vertical transition that the carriers don't block, whether or not it's allowed, with no excitons or band tails. The band that holds no carriers is taken to shift as its edge does. The array folds host states near the conduction edge onto each other, and the dopant's self-consistent potential mixes them. The scattering potential is the root-mean-square matrix element between those that first become nearly level, about 1.09 eV from the edge and 0.60 Å⁻¹ apart, times the cell's volume. Where a second band is nearly level at the same wavevector, the mean includes the element with it too, which may be zero by symmetry. In the Born approximation the rate of scattering between them goes as its square. It isn't a mobility, and says nothing of scattering between other states. It's left out where the dopant mixes them strongly with further levels. Levels are from the doped cell's valence edge, and their ranges are over the k-points that were run. The dopant's own are the states with over a quarter of their weight on it, within the energies that were looked at.", "known_error": "The masses missed our check against measured plasma energies: for 10 pairs of host and dopant, HSE06's median error was 32%, and the meta-GGAs' 19 to 34%. In HSE06, Mo in In₂O₃ got no mass, and counts as a miss. P in Ge was within 1%, Sn in In₂O₃ about 10% too light, C in GaAs 45% too heavy, and Nb in SrTiO₃ 65% too light. Two labs' masses for Al in ZnO themselves differ by a factor of 1.8. The rise of the absorption edge, or of the Fermi level over the valence edge, missed our check: for 10 donors in oxides and GaN, HSE06's was always above the measured one, by a median of 0.24 eV, or 82%, and the meta-GGAs' by 0.23 to 0.29 eV. It had the right order in 39 of the 41 pairs of one lab's samples that differ by over 0.05 eV. The gap's narrowing by carriers missed our check: for Si in β-Ga₂O₃ and Zn in GaAs, HSE06 gave only about 12% of that inferred from measurements, and the meta-GGAs about 5%. In our tests on F in ZnO and Al in Si, a cutoff of 620 eV with finer grids moved the meta-GGAs' change of gap, Fermi level and mass by at most 1%. For Al in 54 atoms of Si, a finer k-mesh moved HSE06's by 3%, 1% and under 1%. The array's shape matters. For 147 dopants in two shapes of cell, scaled to one concentration, r²SCAN's change of gap differed by a median of 0.012 eV (28% of it), and for one in ten by over 0.04 eV, or more than its own size. Between two shapes of cell, for 120 donors and acceptors in r²SCAN, the dopant's effect on the Fermi level differed by a median of 0.006 eV (2% of its depth), and for one in ten by over 0.04 eV (9%). Its effect on the mass differed by under 4% of the mass for nine in ten.", "r²SCAN, a meta-GGA": {"k_mesh": "3×3×3, through Γ", "spin": "It was run without spin.", "outcome": "Each dopant gives 2 free electrons to the host's conduction band, or 1.5×10²¹ cm⁻³.", "undoped_gap_eV": 1.746, "gap_change_eV": 0.05, "conduction_edge": {"shift_eV": -0.032, "weight_kept_percent": 99, "on_the_dopant_percent": 0.4}, "valence_edge": {"shift_eV": -0.082, "weight_kept_percent": 80, "on_the_dopant_percent": 0.1}, "free_electrons": {"with_the_dopant": {"fermi_level_above_the_conduction_edge_eV": 1.397, "fermi_level_above_the_valence_edge_eV": 3.193, "absorption_edge's_rise_eV": 1.466, "optical_mass_in_electron_masses": 0.499, "unscreened_plasma_energy_eV": 2.06}, "undoped_in_a_uniform_background": {"gap_change_eV": 0.0, "fermi_level_above_the_conduction_edge_eV": 1.423, "absorption_edge's_rise_eV": 1.442, "optical_mass_in_electron_masses": 0.495, "unscreened_plasma_energy_eV": 2.07}, "undoped_with_rigid_bands": {"fermi_level_above_the_conduction_edge_eV": 1.415, "absorption_edge's_rise_eV": 1.434, "optical_mass_in_electron_masses": 0.496, "optical_mass_by_axis": {"across c": 0.457, "along c": 0.598}, "unscreened_plasma_energy_eV": 2.06, "states_at_the_fermi_level_per_eV_cm3": 2.2e+21}}, "band_at_the_fermi_surface": {"slope_over_the_undoped_band's": 0.99, "with_only_the_seven_nearest_put_down_to_the_array": 0.99, "with_the_array's_own_slowing": 0.99, "weight_kept_percent": 98, "on_the_dopant_percent": 0.4, "on_the_replaced_atom_when_undoped_percent": 0.5}, "scattering_potential_for_electrons_eV_ang3": 11.0, "dopant's_own_levels": [{"shell": "d", "lies": "in the conduction band", "mean_eV": 4.74, "range_eV": [4.53, 4.89], "filled_percent": 0, "on_the_dopant_percent": 58}], "energies_looked_at_eV": [-1.2, 5.3]}, "TASK, a meta-GGA made for band gaps": {"k_mesh": "3×3×3, through Γ", "spin": "It was run without spin.", "outcome": "Each dopant gives 2 free electrons to the host's conduction band, or 1.5×10²¹ cm⁻³.", "undoped_gap_eV": 2.672, "gap_change_eV": 0.004, "conduction_edge": {"shift_eV": -0.082, "weight_kept_percent": 99, "on_the_dopant_percent": 0.4}, "valence_edge": {"shift_eV": -0.086, "weight_kept_percent": 80, "on_the_dopant_percent": 0.1}, "free_electrons": {"with_the_dopant": {"fermi_level_above_the_conduction_edge_eV": 1.317, "fermi_level_above_the_valence_edge_eV": 3.994, "absorption_edge's_rise_eV": 1.348, "optical_mass_in_electron_masses": 0.507, "unscreened_plasma_energy_eV": 2.04}, "undoped_in_a_uniform_background": {"gap_change_eV": -0.039, "fermi_level_above_the_conduction_edge_eV": 1.341, "absorption_edge's_rise_eV": 1.328, "optical_mass_in_electron_masses": 0.501, "unscreened_plasma_energy_eV": 2.05}, "undoped_with_rigid_bands": {"fermi_level_above_the_conduction_edge_eV": 1.326, "absorption_edge's_rise_eV": 1.352, "optical_mass_in_electron_masses": 0.505, "optical_mass_by_axis": {"across c": 0.455, "along c": 0.647}, "unscreened_plasma_energy_eV": 2.05, "states_at_the_fermi_level_per_eV_cm3": 2.2e+21}}, "band_at_the_fermi_surface": {"slope_over_the_undoped_band's": 1.0, "with_only_the_seven_nearest_put_down_to_the_array": 0.99, "with_the_array's_own_slowing": 0.99, "weight_kept_percent": 98, "on_the_dopant_percent": 0.5, "mostly_in_its_shell": "d", "on_the_replaced_atom_when_undoped_percent": 0.5}, "scattering_potential_for_electrons_eV_ang3": 16.0, "dopant's_own_levels": [{"shell": "d", "lies": "in the conduction band", "mean_eV": 5.25, "range_eV": [5.15, 5.47], "filled_percent": 0, "on_the_dopant_percent": 62}], "energies_looked_at_eV": [-1.2, 6.2]}, "LAK, a meta-GGA made for gaps and bonding": {"k_mesh": "3×3×3, through Γ", "spin": "It was run without spin.", "outcome": "Each dopant gives 2 free electrons to the host's conduction band, or 1.5×10²¹ cm⁻³.", "undoped_gap_eV": 1.978, "gap_change_eV": 0.064, "conduction_edge": {"shift_eV": -0.018, "weight_kept_percent": 99, "on_the_dopant_percent": 0.4}, "valence_edge": {"shift_eV": -0.082, "weight_kept_percent": 80, "on_the_dopant_percent": 0.1}, "free_electrons": {"with_the_dopant": {"fermi_level_above_the_conduction_edge_eV": 1.367, "fermi_level_above_the_valence_edge_eV": 3.409, "absorption_edge's_rise_eV": 1.449, "optical_mass_in_electron_masses": 0.499, "unscreened_plasma_energy_eV": 2.06}, "undoped_in_a_uniform_background": {"gap_change_eV": 0.02, "fermi_level_above_the_conduction_edge_eV": 1.39, "absorption_edge's_rise_eV": 1.43, "optical_mass_in_electron_masses": 0.494, "unscreened_plasma_energy_eV": 2.07}, "undoped_with_rigid_bands": {"fermi_level_above_the_conduction_edge_eV": 1.387, "absorption_edge's_rise_eV": 1.406, "optical_mass_in_electron_masses": 0.495, "optical_mass_by_axis": {"across c": 0.456, "along c": 0.596}, "unscreened_plasma_energy_eV": 2.07, "states_at_the_fermi_level_per_eV_cm3": 2.2e+21}}, "band_at_the_fermi_surface": {"slope_over_the_undoped_band's": 0.99, "with_only_the_seven_nearest_put_down_to_the_array": 0.99, "with_the_array's_own_slowing": 0.99, "weight_kept_percent": 98, "on_the_dopant_percent": 0.5, "on_the_replaced_atom_when_undoped_percent": 0.5}, "scattering_potential_for_electrons_eV_ang3": 13.0, "dopant's_own_levels": [{"shell": "d", "lies": "in the conduction band", "mean_eV": 4.82, "range_eV": [4.65, 5.04], "filled_percent": 0, "on_the_dopant_percent": 58}], "energies_looked_at_eV": [-1.2, 5.5]}, "no_result": {"HSE06": "It wasn't run in this cell."}, "agreement": "The methods agree on the number of free carriers. At the undoped lattice the gap widens in r²SCAN and LAK, and changes by no more than 0.01 eV in TASK. Against the rigid bands', the optical mass changes by no more than 8% in r²SCAN, TASK and LAK."}, "run_times": ["PBEsol relaxation of a doped cell in VASP, 12 runs (28 to 63 atoms): 96 to 973 s each on 8 vCPUs (AMD EPYC).", "r²SCAN relaxation of a doped cell in VASP, 9 runs (63 to 112 atoms): 674 to 5,319 s each on 32 vCPUs (AMD EPYC, Intel Xeon).", "r²SCAN relaxation of a doped cell in VASP, 3 runs (28 atoms): 713 to 1,818 s each on 16 vCPUs (Intel Xeon).", "r²SCAN bands of the doped cell in VASP (112 atoms): 2,068 s on 32 vCPUs (AMD EPYC).", "r²SCAN bands of the undoped cell in VASP (112 atoms): 1,298 s on 32 vCPUs (AMD EPYC).", "r²SCAN bands of the undoped cell with carriers in a uniform background in VASP (112 atoms): 1,754 s on 32 vCPUs (AMD EPYC).", "TASK bands of the doped cell in VASP (112 atoms): 2,450 s on 32 vCPUs (AMD EPYC).", "TASK bands of the undoped cell in VASP (112 atoms): 2,942 s on 32 vCPUs (AMD EPYC).", "TASK bands of the undoped cell with carriers in a uniform background in VASP (112 atoms): 4,669 s on 32 vCPUs (AMD EPYC).", "LAK bands of the doped cell in VASP (112 atoms): 1,703 s on 32 vCPUs (Intel Xeon).", "LAK bands of the undoped cell in VASP (112 atoms): 1,909 s on 32 vCPUs (AMD EPYC).", "LAK bands of the undoped cell with carriers in a uniform background in VASP (112 atoms): 1,842 s on 32 vCPUs (AMD EPYC).", "r²SCAN stress of the doped cell in VASP (112 atoms): 2,237 s on 32 vCPUs (Intel Xeon).", "r²SCAN stress of the undoped cell in VASP (112 atoms): 1,818 s on 32 vCPUs (AMD EPYC)."]}